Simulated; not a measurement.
{"property": "binding of a point defect to a dislocation", "host": "ZnTe", "host_structure": "zinc-blende", "dislocation": "perfect screw dislocation", "burgers_vector": "1/2⟨110⟩, 4.32 Å long", "line": "⟨110⟩", "form": "another bonding, which relaxed from the start 'glide set, reconstructed with a double period'", "defect": "Al in place of Zn", "series": ["Substitutes for Zn, and its vacancy, at the perfect screw dislocation (glide set) in ZnTe, by defect", "Al in place of Zn at the dislocations of ZnTe, by dislocation"], "definition": "The defect's energy in the perfect crystal less that at its best place found at the core, each over the same cell without it, so that a positive value means attraction. The defect is defined by the atoms added and removed, and may take any shape. The main value has the Fermi level at the middle of each method's own gap, and on each side the charge that HSE06 makes stable there, among those found. The cores' own bands keep their filling.", "cell": "A periodic cell of 576 atoms, 17.3 Å long along the line, has two straight dislocations of opposite sign. Each lies 21 Å from the nearest other, and the cell was strained to cancel its mean stress, except along the line. They were begun undissociated, and the cell is too small for widely split partials. One dislocation takes the defect.", "method": "Plane-wave PAW DFT in our DFT code, at 0 K, with no vibrations or spin–orbit coupling. Every run has a cutoff of 330 eV (the middle of its fade, and below the program's default for many elements), with our DFT code's larger frozen core for Te, and Gaussian smearing of 0.01 eV. r²SCAN relaxed the structures, at its own lattice. The values in HSE06 and a dielectric-dependent r²SCAN hybrid (12.7% exact exchange, which is 1/ε∞ in r²SCAN) are single points on those. Each supercell's energy follows our DFT code's search for lower electronic states, magnetic ones included. The reference is a perfect supercell of 576 atoms with the same length along the line. Forces are under 0.02 eV/Å, at the k-point (¼, ¼, ¼). Charged cells have Kumagai and Oba's correction, with r²SCAN's static permittivity (a mean of 10.5), and the two cells are aligned by the potential at the atoms farthest from the cores. A charge counts only where our own test finds its carriers bound to the defect, and not spread through the cell or along a core. A carrier that only a hybrid's own relaxation would trap is missed.", "search": "At the core the learned potential PET-MAD made 56 relaxations, from unlike sites and from random leaps. At each charge of the main search another learned potential relaxed 36 starts. DFT relaxed 22 structures: the lowest of those and some sites picked for their strain or bonding, and at other charges its own lowest and some with a bond opened. The perfect crystal was searched likewise, with 9 in DFT.", "known_errors": "This kind of calculation missed its small check against measurements. In Si, r²SCAN binds neutral O 44% and neutral B 90% more strongly than measured, and neutral Au 53% more weakly, though measurements average over sites. A weaker check of sites, mostly against images of nitride alloys, passed with 9 of 10: in eight cases in GaN, AlN and diamond (four from one experiment) r²SCAN puts the solute on the observed side of the core, as its size alone would, and in GaN it picks the dislocation that gathers more Al, but not the one that gathers more Mg. Binding energies in other hosts, and the charge levels, are unchecked. In 15 repeats, a cell with 1.8 times the atoms changed r²SCAN's binding by 0.025 eV (3%) on average, and by up to 0.08 eV (20%) for a charged dopant in GaAs. In 5, a longer line changed it by 0.016 eV (1%) on average. In 29 random cases, two searches from different seeds, one twice as wide and neither with exchanges of atoms, gave main values within 0.05 eV in 25. For a vacancy and an interstitial in SiC they differed by 0.6 and 0.7 eV (19 and 66%). In 6 cases the energy at some charge differed by over 0.1 eV, so the other charges and the levels are less sure. On 67 bindings in 14 semiconductors, r²SCAN in VASP differed by 0.024 eV (2%) on average, and at most by 0.18 eV (43%), for Cu in InP. That leaves out five in which VASP ended in another spin state, and those in which it gave no value. In 58 tests of r²SCAN, PBEsol and RPBE on small cells, these settings gave forces within 0.5% of those at 600 eV with the default cores.", "doubts": ["Some of these results are doubtful; see the notes after them."], "charge": {"at_the_core": 1, "in_the_perfect_crystal": 1}, "binding_energy_eV": {"r²SCAN": 0.26, "HSE06": 0.27, "dielectric-dependent r²SCAN hybrid": 0.28}, "agreement": "All find attraction. They span 0.02 eV, or 7% of their mean size.", "by_charge": {"+1": {"r²SCAN at the core": "4 Te at 2.58–2.68 Å, 0.0 μB", "r²SCAN in the perfect crystal": "4 Te at 2.65 Å, 0.0 μB", "binding_eV": {"r²SCAN": 0.26, "HSE06": 0.27}}, "0": {"r²SCAN at the core": "1 Zn + 3 Te at 2.47–2.76 Å, 1.0 μB", "r²SCAN in the perfect crystal": "leaves electrons in a band"}, "−1": {"r²SCAN at the core": "1 Zn + 3 Te at 2.44–2.75 Å, 0.0 μB", "r²SCAN in the perfect crystal": "3 Te + 3 Zn at 2.79–2.96 Å, 0.0 μB, and metastable, as freeing carriers to a band gains 0.38 eV"}, "−3": {"r²SCAN at the core": "changes the other dislocation's bonds, probably by passing carriers to it", "r²SCAN in the perfect crystal": "leaves electrons in a band"}}, "charge_levels": {"about": "Transitions between the charges that count, in eV above the perfect crystal's valence edge, so with no shallow, hydrogen-like ones. HSE06 has only the charges that r²SCAN makes stable, or nearly so, in or near its gap, at the core or in the crystal. The core's are given only within the window in which the clean core stays neutral, as judged by the clean array's bands and by opening or forming a bond to trap two carriers, with like trials of one. Here it's narrowed by a deeper trap, which separate runs found by relaxing a guest's charged form without the guest.", "r²SCAN": {"crystal's_gap": 1.8, "in_the_perfect_crystal": "none found", "window": [0.12, 1.45], "at_the_core": {"+1/−1": 0.96}, "binding_eV_with_the_Fermi_level_at_the_window's_ends": [0.26, 1.24]}, "HSE06": {"crystal's_gap": 2.24, "in_the_perfect_crystal": "none found", "window": [0.3, 1.84], "at_the_core": {"+1/−1": 1.3}, "binding_eV_with_the_Fermi_level_at_the_window's_ends": [0.27, 1.35]}}, "by_place": {"about": "r²SCAN's binding at each unlike place that it relaxed, with the charge +1 there and in the perfect crystal.", "columns": ["x from the core's middle (Å)", "y", "the clean site's volume (% over the crystal's)", "nearest atoms", "binding (eV)"], "rows": [[4.4, -3.4, 0.1, "4 Te at 2.58–2.68 Å", 0.26], [0.6, -3.4, 1.4, "4 Te at 2.61–2.69 Å", 0.15], [3.0, 0.1, 0.4, "4 Te at 2.62–2.73 Å", 0.15], [2.2, 0.2, 0.4, "4 Te at 2.62–2.72 Å", 0.09], [10.6, -10.4, 0.2, "4 Te at 2.65 Å", 0.01, "between the dislocations"], [-2.3, 3.9, -1.7, "4 Te at 2.63–2.66 Å", -0.03], [-0.8, 0.2, 12.7, "4 Te at 2.55–2.77 Å", -0.08], [-1.0, 0.4, 12.7, "1 Zn + 3 Te at 2.54–2.77 Å", -0.65]]}, "structures_in_r²SCAN": {"about": "Of the main states. Atoms are given in Å from the guest, with z along the line, and at the core y normal to {111}. The crystal's nearest neighbours are 2.65 Å apart. A Löwdin charge depends on its basis, and suits only a comparison of the two places.", "clean_core": {"period_ang": 4.32, "in_8.65_ang_of_line": {"rings_of_3_4_5_or_7_atoms": {}, "atoms_without_their_four_usual_neighbours": {"Te bonded to 3 Zn": 2, "Zn bonded to 3 Te": 2}}, "shortest_and_longest_bonds_ang": {"Zn–Te": [2.5, 2.8]}, "least_and_greatest_bond_angle_deg": [86, 134]}, "at_the_core": {"ang_from_the_core's_middle": 5.6, "clean_site's_Voronoi_volume_percent_over_the_crystal's": 0.1, "clean_site's_neighbours": {"Te": 4}, "electron's_potential_energy_at_the_clean_site_over_the_far_atoms'_eV": 0.09, "nearest_atoms": "4 Te at 2.58–2.68 Å", "ang_off_its_site": 0.09, "host_atoms_that_moved_over_0.3_bonds": 1, "Lowdin_charge_e": 0.21, "moment_added_to_the_cell_muB": 0.0, "charge_correction_eV": 0.06, "atoms": ["Al 0.00 0.00 0.00", "Te -0.09 2.53 0.47", "Te 1.25 -0.90 -2.14", "Te -2.51 -0.84 -0.34", "Te 1.22 -0.88 2.21", "Zn -1.42 3.48 -1.57", "Zn -3.77 0.18 1.80", "Zn 3.75 0.07 -1.91", "Zn 2.35 3.53 0.55", "Zn -0.07 0.06 -4.31", "Zn 1.23 -3.55 2.11", "Zn -2.52 -3.51 -0.33", "Zn 1.23 -3.58 -2.21", "Zn -0.06 0.08 4.40", "Zn 3.73 0.07 2.40", "Zn -3.80 0.13 -2.59", "Te -0.06 2.65 -3.85", "Te -2.52 -0.83 3.96"]}, "in_the_perfect_crystal": {"nearest_atoms": "4 Te at 2.65 Å", "ang_off_its_site": 0.0, "host_atoms_that_moved_over_0.3_bonds": 0, "Lowdin_charge_e": 0.23, "moment_added_to_the_cell_muB": 0.0, "charge_correction_eV": 0.07, "atoms": ["Al 0.00 0.00 0.00", "Te 0.00 2.65 0.00", "Te -2.49 -0.88 0.00", "Te 1.25 -0.88 2.16", "Te 1.25 -0.88 -2.16", "Zn -1.28 3.54 2.21", "Zn -3.76 0.02 2.21", "Zn -0.03 0.02 4.36", "Zn -3.76 0.02 -2.21", "Zn -1.28 3.54 -2.21", "Zn 3.79 0.02 2.15", "Zn 1.24 -3.58 2.15", "Zn -0.03 0.02 -4.36", "Zn 1.24 -3.58 -2.15", "Zn 3.79 0.02 -2.15", "Zn -2.48 -3.58 0.00", "Zn 2.55 3.54 0.00"]}}, "notes_on_the_results": {"doubts": ["Atoms over two bonds from the defect moved by up to 1.2 Å, so the core has shifted or been rebuilt, and the value holds for one defect in each 17 Å of line."]}, "run_times": ["r²SCAN relaxation of the host alone in the dipole's cell, with a search for lower electronic states, in our DFT code (576 atoms): 56 s on one H100.", "a search of a defect's sites and shapes, with the learned potential PET-MAD, 2 runs (576 atoms): 206 to 215 s each on 16 vCPUs (AMD EPYC, Intel Xeon).", "r²SCAN relaxation of the defect in the dipole's cell, with a search for lower electronic states, in our DFT code, 22 runs (576 atoms): 52 to 128 s each on one H100.", "relaxations with a learned potential, and not DFT, 8 runs (576 atoms): 3 to 10 s each on one shared H100.", "r²SCAN relaxation of the host after the guest has left, in the dipole's cell, with a search for lower electronic states, in our DFT code, 5 runs (576 atoms): 53 to 72 s each on one H100.", "HSE06 single point of the defect in the dipole's cell, with a search for lower electronic states, in our DFT code, 2 runs (576 atoms): 126 s each on one H100.", "HSE06 single point of the host alone in the dipole's cell, with a search for lower electronic states, in our DFT code (576 atoms): 124 s on one H100.", "r²SCAN relaxation of carriers that the clean core traps, in the dipole's cell, with a search for lower electronic states, in our DFT code, 8 runs (576 atoms): 65 to 171 s each on one H100.", "HSE06 single point of carriers that the clean core traps, in the dipole's cell, with a search for lower electronic states, in our DFT code (576 atoms): 128 s on one H100.", "dielectric-dependent r²SCAN hybrid single point of the defect in the dipole's cell, with a search for lower electronic states, in our DFT code (576 atoms): 191 s on one H100.", "dielectric-dependent r²SCAN hybrid single point of the host alone in the dipole's cell, with a search for lower electronic states, in our DFT code (576 atoms): 191 s on one H100.", "r²SCAN relaxation of the host alone in the perfect supercell, with a search for lower electronic states, in our DFT code (576 atoms): 49 s on one H100.", "r²SCAN relaxation of the defect in the perfect supercell, with a search for lower electronic states, in our DFT code, 9 runs (576 atoms): 56 to 130 s each on one H100.", "HSE06 single point of the defect in the perfect supercell, with a search for lower electronic states, in our DFT code, 2 runs (576 atoms): 137 to 143 s each on one H100.", "HSE06 single point of the host alone in the perfect supercell, with a search for lower electronic states, in our DFT code (576 atoms): 127 s on one H100.", "dielectric-dependent r²SCAN hybrid single point of the defect in the perfect supercell, with a search for lower electronic states, in our DFT code (576 atoms): 191 s on one H100.", "dielectric-dependent r²SCAN hybrid single point of the host alone in the perfect supercell, with a search for lower electronic states, in our DFT code (576 atoms): 191 s on one H100."]}